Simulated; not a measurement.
{"formula": "SrMgCd2F8", "space_group": "P2/m", "property": "relaxed structure and formation energy", "method": {"name": "r²SCAN", "program": "dft", "known_error": "On oxides and halides in our tests, it missed measured formation enthalpies by 0.07 eV per atom and volumes by 1% on average. Its competing phases and elements may have used any of our builds. Put on one zero, their energies agreed within 0.13 meV per atom in nine of ten, but about one magnetic run in fifty ended in another state."}, "notes": ["A learned potential took the relaxation's first steps, and DFT finished it. No distortion of lower symmetry was looked for, except any that an order of spins or orbitals brings, so the crystal may be unstable against one.", "The hull is built from a list of measured and predicted phases of these elements, in the same method. Most of those were relaxed by a learned potential and then loosely by DFT, which in a few left the potential's cell as it was.", "A label such as F1 counts that element's sites, in the structure's order.", "The formation energy is relative to fcc Sr (ferromagnetic in r²SCAN, unlike the real metal; the moments lower that metal by about 8 meV per Sr atom), hcp Mg, hcp Cd and F₂ molecules.", "Our list of phases has no other structure of this formula, so none was compared.", "The gap of a halide in r²SCAN is typically 25 to 35% too narrow, by our tests."], "structure": {"cell": {"a": 4.989, "b": 6.985, "c": 5.09, "beta": 91.18}, "sites": [["Sr", "1a", 0, 0, 0], ["Mg", "1b", 0, 0.5, 0], ["Cd", "2l", 0.5, 0.2672, 0.5], ["F", "2m", 0.3629, 0, 0.7112], ["F", "2n", 0.3012, 0.5, 0.7345], ["F", "4o", 0.1695, 0.2877, 0.2077]], "relaxed_in": "r²SCAN", "before_relaxation": {"source": "a calculated one from the Alexandria database", "space_group": "P2/m", "cell": {"a": 4.578, "b": 7.238, "c": 5.339, "beta": 90.28}, "sites": [["Sr", "1a", 0, 0, 0], ["Mg", "1b", 0, 0.5, 0], ["Cd", "2l", 0.5, 0.2658, 0.5], ["F", "2m", 0.4204, 0, 0.7341], ["F", "2n", 0.3382, 0.5, 0.7507], ["F", "4o", 0.1349, 0.2847, 0.222]]}}, "values": {"formation_energy_eV_per_atom": -3.19, "energy_above_hull_meV_per_atom": 77, "cohesive_energy_eV_per_atom": 4.25, "band_gap_eV": 4.93, "gap_is_direct": false, "least_direct_gap_eV": 5.1, "density_g_per_cm3": 4.58, "volume_Å3_per_atom": 14.78, "magnetic_order": "none", "dimensions_of_bonding": 3, "is_polar": false, "nearest_neighbours_Å": {"Mg–F": 2.0, "Cd–F": 2.2, "Sr–F": 2.36}, "neighbours": {"Sr": "6 F (2 at 2.36 and 4 at 2.42 Å) [SrF₆ octahedron, angles 67 to 113°]", "Mg": "6 F (4 at 2.00 and 2 at 2.04 Å) [MgF₆ octahedron, angles 84 to 96°]", "Cd": "6 F (2 at 2.20, 2 at 2.26 and 2 at 2.27 Å) [CdF₆ octahedron, angles 69 to 102°]", "F1": "2 Cd at 2.27 Å and 1 Sr at 2.36 Å", "F2": "1 Mg at 2.04 Å and 2 Cd at 2.26 Å", "F3": "1 Mg at 2.00 Å, 1 Cd at 2.20 Å and 1 Sr at 2.42 Å"}, "shortest_distances_of_other_pairs_Å": {"Cd–Cd": 3.25, "Sr–Mg": 3.49, "Mg–Cd": 3.88, "Sr–Cd": 3.99}, "lowest_mixture_of_other_formulas": [{"formula": "CdF2", "space_group": "Fm-3m", "share_of_atoms": 0.5, "formation_energy_eV_per_atom": -2.495, "structure_is_from": "the Materials Project"}, {"formula": "MgF2", "space_group": "P4_2/mnm", "share_of_atoms": 0.25, "formation_energy_eV_per_atom": -3.835, "structure_is_from": "the Materials Project"}, {"formula": "SrF2", "space_group": "Fm-3m", "share_of_atoms": 0.25, "formation_energy_eV_per_atom": -4.24, "structure_is_from": "the Materials Project"}], "energy_above_that_mixture_meV_per_atom": 77}, "notes_on_the_results": {"notes": ["Through its 6 F, Sr shares edges with 2 Mg, and corners with 8 Cd. Through its 6 F, Mg shares edges with 2 Sr, and corners with 8 Cd. Through its 6 F, Cd shares edges with 2 Cd, and corners with 4 Sr and 4 Mg.", "No moments survive from a start with parallel spins.", "The band gap is indirect, from the zone-boundary point k = (0.5, 0, 0) to Γ. The least direct gap lies at Γ. Here k is in the reciprocal axes of the conventional cell."]}, "run_times": {"relaxation_and_ground_state": ["The learned potential PET-MAD, first guess at the structure, which DFT may not use (12 atoms): 16 s on 4 vCPUs (AMD EPYC).", "r²SCAN single point, 2 runs (12 atoms): 15 s (60 k-points, spin-polarised) and 28 s (216 k-points) on 4 vCPUs (Intel Xeon).", "r²SCAN relaxation, 2 runs (12 atoms, 60 k-points): 10 s (2 steps) and 36 s (13 steps) on 4 vCPUs (Intel Xeon).", "r²SCAN single point with band energies (12 atoms, 60 k-points, bands at 123 k-points): 10 s on 16 vCPUs (Intel Xeon).", "r²SCAN single point with band energies, 2 runs (12 atoms, 60 k-points): 12 s (bands at 10 k-points) and 15 s (bands at 20 k-points) on 4 vCPUs (Intel Xeon).", "Together these used 11 vCPU-minutes."]}}